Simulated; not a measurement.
{"property": "core-level binding energies and their shifts (XPS)", "surface": "amorphous HfO₂ with 6.7 OH per nm²", "species": "CH2 (methylene), after a reaction on the surface. It has become CH3 (with H from the slab, bonded to the surface's O). Within the slab 1 O–H bond opened.", "structure_from": "r²SCAN+rVV10 in our DFT code relaxed it, after a search with a learned potential. That search was for the whole adsorbate and met this product on the way, so other products may lie lower, and the barrier to it wasn't calculated. In that functional it lies at -3.84 eV from the clean slab and the free adsorbate.", "series": ["Core levels of the products of the adsorption of CHx on amorphous HfO₂ with 6.7 OH per nm², changing the number of H", "Core levels of the products of the adsorption of CH2 on hydroxylated amorphous oxides, changing the oxide"], "slab": "The slab was cut from a glass that the learned potential PET-MAD-S 1.6 quenched from the melt, and that r²SCAN+rVV10 relaxed to zero stress. Its lower part is held, and carries three split water molecules. That potential placed the water, and annealed the slab, and r²SCAN+rVV10 then chose among several forms. Here its cell has 63 O, 28 Hf, 16 H and C in all, on 1.19 nm², which makes 0.84 of the added species per nm². This is one patch of 1.2 nm² of one glass, whose sites differ from each other and from other patches'.", "definition": "A binding energy is the energy that takes one electron out of that atom's core shell, with the other electrons relaxed and the nuclei held, as in the main line of an X-ray photoelectron spectrum (XPS). It counts from the clean face's vacuum level, with the substrate's own lines held where they are on the clean face, as spectra are aligned in practice. A measured spectrum counts from the sample's Fermi level, and so lies several eV lower, so it's the distances between the lines here, the substrate's included, that compare with one. A shift is this line less the other, so that a positive one is a higher binding energy. Its initial-state part is the change in the depth of the shell's Kohn–Sham level without a hole, and its final-state part is the rest, which is negative where the hole is better screened. Satellites, multiplets and vibrations are left out.", "method": "Plane-wave PAW DFT in VASP 6.6.1, in r²SCAN, HSE06 and PBEsol, all on that one structure, with a cutoff of 450 eV, real-space projectors, Gaussian smearing of 0.05 eV, the Γ point, and the Coulomb kernel cut off across the vacuum. The PAW files are O, Hf_sv_GW, H and C. Each energy is the difference of two self-consistent total energies, with and without the hole (ΔSCF). The hole is spherical and has no spin, and the rest of the core is frozen. The runs have no spin. The electron leaves the slab. Our own classical correction turns the thin slab, with a hole in every cell, into a thick solid with one hole. It treats the hole as a charge in a layered dielectric (after Komsa and Pasquarello, Phys. Rev. Lett. 110, 095505, 2013), whose permittivity is the slab's own answer to a field in r²SCAN. With a hole the bands' fillings are held, with few or no empty bands, so VASP's warnings of too few bands and of their order are expected. The energy is minimised until a step gains under 3 meV, or for at most 16 steps (twice, if those still gain over 30), in PBEsol from the ground state's orbitals, and then in each other functional from the last one's. That aims at the state which grows out of the ground state, though where the hole pulls an empty level down, electrons can drift into it. Charges are Bader's, from critic2, and count the hole's own. They're only a rough guide to a shift, since a hole makes its atom's basin swell, and the border between two atoms of one element moves easily. So a species' gain of Bader electrons overstates what the hole draws from the slab, most of all where its atom is bonded to the surface. A bond here is a distance within about 0.4 Å of the sum of two covalent radii.", "scale": "The calculation gives only differences, so each functional is made to match one measured line of each element, which no shift depends on: C 1s at 290.84 eV in CH4 gas (as given by Wang and Chong, 2025); O 1s at 539.9 eV in H2O gas (as given by Ozaki et al., 2016); Hf 4f7/2 at 14.2 eV from the Fermi level in hafnium (as given by the X-Ray Data Booklet), with HSE06 made to match r²SCAN on HfCl4 gas instead. ", "known_errors": "Our lab check was on OH, water and small molecules on oxides, half of them on TiO₂. r²SCAN missed 14 measured shifts between two lines of one element in one sample by 0.30 eV on average, or 11% of their mean size (HSE06 by 0.31 eV and PBEsol by 0.29 eV), and by 1.1 at most, and had the right sign in 14 of the 14 of 0.2 eV or more. It missed 4 distances between lines of unlike elements by 0.34 eV on average, or 0.16% (HSE06 by 0.26 eV and PBEsol by 0.53 eV), and by 0.5 at most. That met our own marks. It had no case like this one, with such a species on this sort of substrate, so these values' errors may be larger. The scale of Hf is set in a metallic crystal, and carries over to other materials less well. On such scales r²SCAN's binding energies of gases were off from measurements by -0.1 to +0.1 eV for Sn, -1.2 to -0.3 eV for Ti, -1.1 to -0.3 eV for Cr, +0.3 to +0.4 eV for Fe and +0.2 to +0.9 eV for Co (at most 0.3%), and no other element was tested. A distance between such a line and another element's has that error too, and shifts between like compounds should be surer. On the molecules by which we chose the PAW files, r²SCAN's shifts differed on average from those of all-electron PySCF, whose whole core relaxes, by 0.05 eV for C (1%; 10 molecules; 0.03 eV in the final-state part alone), 0.03 eV for O (2%; 8 molecules; 0.05 eV in the final-state part alone) and 0.04 eV for Hf (2%; 3 molecules; 0.25 eV in the final-state part alone). In tests on a few insulators and semiconductors, a line moved by 0.03 eV on average and 0.16 at most with the holes twice as far apart, at the same coverage (21 holes, in PBEsol); by 0.03 eV on average and 0.10 at most with a thicker slab (9 holes, in PBEsol); by 0.01 eV on average and 0.08 at most with a finer k-mesh (15 holes, in PBEsol); by 0.03 eV on average and 0.13 at most with a cutoff of 600 eV and exact projectors (9 holes, in r²SCAN). Between our thin slabs of one compound, the distance of the substrate's own lines from each other varies by up to about 0.4 eV (0.7 in SrTiO₃). No shift of a surface species from a free molecule was checked against measurements, and such a one also has the error of the face's vacuum level. The lines are for this coverage, and include the field of the species in the other cells. In three PBEsol tests outside metals, a quarter of the coverage moved a line by 0.14 to 0.37 eV, or 14 to 27% of the species' change to the vacuum level. A line also depends on its structure: bonds 0.02 Å shorter moved one molecule's Hf 4f by 0.22 eV.", "substrate": {"about": "Its own lines are of a hole on one atom near the clean slab's middle, which is only 6 Å under its outermost atoms, moved by their initial-state shifts to the mean of that element's atoms there.", "binding_energy_eV": {"Hf 4f7/2": {"r²SCAN": 20.53, "HSE06": 20.5, "PBEsol": 20.19}, "O 1s": {"r²SCAN": 534.35, "HSE06": 534.35, "PBEsol": 534.51}}, "standard_deviation_of_those_atoms'_levels_in_r²SCAN_eV": {"Hf": 0.2, "O": 0.3}, "electronic_permittivity_in_the_slab's_middle_in_r²SCAN": 4.4, "change_of_the_vacuum_level_from_the_clean_face's_in_r²SCAN_eV": -0.01}, "lines": [{"line": "C 1s", "atom": "C1", "which_is": "C in CH3, bonded to 3 H, and to O of the surface", "atoms_like_it_with_itself": 1, "bond_lengths_ang": {"H": [1.09, 1.09, 1.09], "surface O": [1.43]}, "height_over_the_clean_face's_outermost_heavy_atom_ang": -0.6, "binding_energy_eV": {"r²SCAN": 290.54, "HSE06": 290.59, "PBEsol": 290.45}, "shifts": [{"from": "free CH4's C bonded to 4 H", "eV": {"r²SCAN": -0.3, "HSE06": -0.26, "PBEsol": -0.39}, "initial-state_part_in_r²SCAN_eV": 1.41, "final-state_part_in_r²SCAN_eV": -1.71}], "in_r²SCAN": {"bader_charge_without_and_with_the_hole_e": [0.53, -0.59], "species'_gain_of_bader_electrons_with_the_hole": 0.63, "correction_for_the_hole's_images_already_included_eV": 2.72}}, {"line": "O 1s", "atom": "O2", "which_is": "surface O bonded to 2 Hf, and to C of the species", "atoms_like_it_with_itself": 1, "bond_lengths_ang": {"Hf": [2.19, 2.2], "species C": [1.43]}, "height_over_the_clean_face's_outermost_heavy_atom_ang": -1.8, "binding_energy_eV": {"r²SCAN": 535.91, "HSE06": 535.91, "PBEsol": 536.0}, "shifts": [{"from": "the substrate's own line", "eV": {"r²SCAN": 1.56, "HSE06": 1.56, "PBEsol": 1.49}, "initial-state_part_in_r²SCAN_eV": 0.83, "final-state_part_in_r²SCAN_eV": 0.73}], "in_r²SCAN": {"bader_charge_without_and_with_the_hole_e": [-1.25, -0.73], "correction_for_the_hole's_images_already_included_eV": 2.55}}], "agreement_of_the_functionals": {"shifts_whose_sign_they_agree_on": 2, "shifts_whose_sign_they_disagree_on": 0, "their_mean_span": "0.10 eV, or 11% of the shifts' mean size"}, "clean_face's_top_atoms'_binding_energies_in_r²SCAN_eV": ["O bonded to H and 2 Hf, 2.6 Å deep: 535.39", "O bonded to H and 2 Hf, 1.3 Å deep: 536.52", "O bonded to H and Hf, 1.5 Å deep: 535.20", "O bonded to 3 Hf, 3.4 Å deep: 534.43", "O bonded to 4 Hf, 3.5 Å deep: 533.94", "O bonded to 4 Hf, 3.2 Å deep: 534.44"], "structure": {"about": "In Å, with z along the outward normal. The atoms with lines are numbered, and the rest of the species and the slab's nearest atoms follow.", "cell_ang": [[11.045, 0.0, 0.0], [-0.301, 10.819, 0.0], [0.0, 0.0, 23.0]], "atoms": ["C1 0.00 0.00 0.00", "O2 0.78 -0.08 -1.19", "H -0.78 -0.76 -0.02", "H -0.47 0.99 0.09", "H 0.64 -0.17 0.87", "Hf 2.31 1.37 -1.81", "Hf -0.07 -0.68 -3.13", "O 1.81 0.19 -3.37", "O -1.33 -2.15 -2.04", "O -0.28 3.64 -0.65", "O -1.05 1.27 -2.83", "O 3.92 -0.07 -1.19", "H 3.83 -1.00 -0.91", "H -0.95 4.22 -0.27", "O 1.28 2.91 -2.59", "O 2.41 2.84 -0.28", "H 0.84 -3.86 0.09", "O 0.70 -2.66 -3.66"]}, "run_times": ["the ground state of a slab in VASP, in PBEsol and then r²SCAN and then HSE06, with its answer to a field (108 atoms): 1,692 s on 16 vCPUs (Intel Xeon).", "a core hole of a slab in VASP, in PBEsol and then r²SCAN and then HSE06, 2 runs (108 atoms): 1,275 to 1,388 s each on 16 vCPUs (AMD EPYC)."]}